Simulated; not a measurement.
{"formula": "SrCa2AsCl3", "space_group": "P4/mmm", "property": "orbital make-up of the electronic states", "method": {"name": "r²SCAN+rVV10, with Löwdin's projections of the states", "program": "our DFT code", "known_error": "In our tests on 61 crystals, our DFT code and VASP agreed within 0.05 eV on a centre and 1 point on a share nine times in ten, but another choice of orbitals often changes a share by 10 to 60% of itself, and typically moves a centre by 0.1 eV, or by 0.3 for an early metal's d and 0.7 for a metal's p."}, "notes": ["Our DFT code projects the states on free atoms' orbitals, made orthogonal by Löwdin's method, and our own script averages over energy, so counts and shares are approximate.", "A shell's centre is the mean energy of the middle 80% of its filled states, over all its element's atoms, and its marks are the means around their 10% and 90% points. Its count includes its share of the bonds, so a formally empty shell has one too.", "Energies are from the valence-band top, and states are counted down to −17 eV. A shell may have gaps between its marks, so its centre is a mean and needn't be a level. Weight in a distant band can pull a mark far out, and the centre too.", "The shares of the highest filled and the lowest empty state are means over any states that are degenerate with them. Those within 0.3 eV can differ, since a flatter band nearby can outweigh that state.", "The rest of the states lies in shells that aren't named, such as most elements' outer s, or in no orbital, as between the atoms. Most metals' empty p shells aren't projected on, so their neighbours' counts and shares take in part of that weight.", "The empty d shells of Sr and Ca are projected on for the shares, and not for the counts.", "The d shells of Sr and Ca are wide enough to take in part of the neighbours' states, so their weight in the filled states can be too high.", "The remaining notes are on the crystal's structure and ground state.", "The gap in r²SCAN+rVV10 is typically 20 to 30% too narrow, by our tests."], "values": {"filled_shells": {"As 4s": {"electrons_per_atom": 1.7, "centre_eV": -9.37, "lower_mark_eV": -9.5, "upper_mark_eV": -9.1}, "As 4p": {"electrons_per_atom": 5.1, "centre_eV": -1.21, "lower_mark_eV": -1.6, "upper_mark_eV": -0.6}, "Cl 3p": {"electrons_per_atom": 5.8, "centre_eV": -4.56, "lower_mark_eV": -5.1, "upper_mark_eV": -3.8}}, "shares_within_0.3_eV_of_the_valence_band_top_percent": {"As 4p": 85, "Ca 3d": 6, "Cl 3p": 3, "Sr 4d": 1, "the rest": 5}, "shares_within_0.3_eV_of_the_conduction_band_bottom_percent": {"Ca 3d": 67, "Sr 4d": 27, "As 4p": 1, "Cl 3p": 1, "the rest": 5}, "shares_of_the_highest_filled_state_percent": {"As 4p": 92, "Cl 3p": 3, "the rest": 4}, "shares_of_the_lowest_empty_state_percent": {"Ca 3d": 81, "Sr 4d": 14, "the rest": 5}}, "structure": {"cell": {"a": 5.788, "c": 5.952}, "sites": [["Sr", "1a", 0, 0, 0], ["Ca", "2e", 0, 0.5, 0.5], ["As", "1b", 0, 0, 0.5], ["Cl", "1d", 0.5, 0.5, 0.5], ["Cl", "2f", 0, 0.5, 0]], "relaxed_in": "r²SCAN+rVV10", "starting_structure": "a calculated one from the Open Quantum Materials Database"}, "ground_state": {"method": "r²SCAN+rVV10", "program": "our DFT code", "energy_above_hull_meV_per_atom": 41, "magnetic_order": "none"}, "run_times": {"this_property": ["Our DFT code, r²SCAN+rVV10 single point with density of states, 2 runs (7 atoms, 5×5×5 k-mesh, 10×10×10 k-mesh for the density of states): 9 to 12 s each on 16 vCPUs (Intel Xeon).", "Of these, the runs added for the analysis of the shells (methods run: r²SCAN+rVV10) used 3.2 vCPU-minutes.", "Of these, the runs added for the analysis of the band edges (methods run: r²SCAN+rVV10) used 2.4 vCPU-minutes.", "A calculation may also rest on runs that weren't added for it."]}}